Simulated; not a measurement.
{"formula": "Tb", "space_group": "P6_3/mmc", "property": "relaxed structure and ground state", "method": {"name": "LDA", "program": "our DFT code", "in_general": "The crystal is relaxed with density functional theory in our DFT code, a plane-wave PAW code, using LDA, the local density approximation, with spin. DFT starts from a learned potential's guess (PET-MAD or PET-OMat) where that lies near the starting structure, and from the starting structure too where the guess goes far. A few collinear magnetic orders are tried wherever a moment survives, and the relaxation keeps the starting symmetry unless such an order lowers it. All this is at 0 K, for perfectly ordered crystals, without zero-point energy, spin–orbit coupling, a Hubbard U or long-range dispersion forces.", "caveats": ["Holding 4f in the core can leave false steps in formation energy against La and Lu, which keep it in the valence. We haven't measured them in LDA. A frozen 4f shell overstates the lanthanides' contraction. In our r²SCAN tests against measured cells, insulators' volumes were typically 2% too large with Pr or Nd and 1 to 2% too small with Dy to Tm, against 0.5% too large with Y, La or Lu.", "Our PAW files hold the 4f electrons of Tb in the core, as those of a trivalent ion, so its 4f moments and levels are left out unless a method treats that shell by name."]}, "notes": ["Tb is calculated as trivalent, with its 4f electrons held in the core, so their moment and levels are left out. Its PAW file is pslibrary's, regenerated by Quantum ESPRESSO 7.5's atomic code with an added f projector that was set by agreement with VASP.", "Holding 4f in the core can leave false steps in formation energy against La and Lu, which keep it in the valence. We haven't measured them in LDA. A frozen 4f shell overstates the lanthanides' contraction. In our r²SCAN tests against measured cells, insulators' volumes were typically 2% too large with Pr or Nd and 1 to 2% too small with Dy to Tm, against 0.5% too large with Y, La or Lu."], "structure": {"cell": {"a": 3.476, "c": 5.506}, "sites": [["Tb", "2c", "1/3", "2/3", 0.25]], "relaxed_in": "LDA", "starting_structure": "a measured one from the Crystallography Open Database", "before_relaxation": {"space_group": "P6_3/mmc", "cell": {"a": 3.601, "c": 5.694}, "sites": [["Tb", "2c", "1/3", "2/3", 0.25]]}}, "values": {"volume_Å3_per_atom": 28.81, "density_g_per_cm3": 9.16, "formation_energy_eV_per_atom": 0.0, "band_gap_eV": 0.0, "magnetic_order_without_4f_moments": "none"}, "measured": ["Measured at an unlisted temperature: a = 3.601 Å and c = 5.694 Å (Spedding et al., Acta Crystallographica, 1956; COD 9010992). The relaxed volume is 9.9% smaller."], "notes_on_the_results": {"notes": ["Relaxed Tb: space group P6_3/mmc, 2 atoms in the primitive cell, 28.81 Å³ per atom, 9.16 g/cm³", "Neighbours: Tb has 12 Tb (6 at 3.41 and 6 at 3.48 Å) [anticuboctahedron].", "Formation energy: 0.000 eV per atom, from hcp Tb (space group P6_3/mmc).", "Magnetism: no moments. No lower state came from starting with parallel or opposed spins. Tb's 4f moment is left out, since its 4f electrons are held in the core.", "Band gap (LDA): none, so it is a metal. The density of states at the Fermi level, averaged over about 0.1 eV, is 1.66 per eV per atom."]}, "run_times": {"this_calculation": ["Our DFT code, LDA single point, 6 runs: from 2 s (2 atoms, 196 k-points, spin-polarised) to 27 s (4 atoms, 576 k-points, spin-polarised, light settings) on 4 vCPUs (Intel Xeon), summing to 76 s.", "Our DFT code, LDA relaxation, 2 runs (2 atoms, 5 steps): 9 s (1,764 k-points) and 26 s (4,332 k-points) on 4 vCPUs (Intel Xeon).", "Our DFT code, LDA single point with band energies (2 atoms, 847 k-points, bands at 300 k-points): 5 s on 4 vCPUs (Intel Xeon).", "Together these used 7.7 vCPU-minutes."]}}